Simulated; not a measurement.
{"formula": "Ag8SiS6", "space_group": "Pna2_1", "property": "a calculation that gave no result", "of": "a U for most anions' p and metals' d shells, and the gap", "method": {"name": "ACBN0, starting from the crystal as relaxed in r²SCAN", "program": "Octopus 16.4", "in_general": "ACBN0 gives most anions' p shells and most metals' filled or filling d shells a U, from their Hartree–Fock energy, self-consistently in PBEsol without spin–orbit coupling. Its orbitals aren't orthogonalised, which can change gaps by 1 eV. A magnet starts from its ground state's order, and its orbitals' states aren't searched. On 67 crystals, four magnetic, our tests missed measured gaps by 0.5 eV on average, and by up to 2.4. Our own scripts read the gaps from them."}, "notes": ["Its times may leave out other runs that it had begun."], "structure": {"cell": {"a": 15.084, "b": 7.463, "c": 10.571}, "sites": [["Ag", "4a", 0.0125, 0.0155, 0], ["Ag", "4a", 0.0611, 0.2333, 0.2249], ["Ag", "4a", 0.0684, 0.5717, 0.9063], ["Ag", "4a", 0.0888, 0.607, 0.5813], ["Ag", "4a", 0.1325, 0.2682, 0.7569], ["Ag", "4a", 0.2243, 1.0028, 0.9708], ["Ag", "4a", 0.2308, 0.8765, 0.5767], ["Ag", "4a", 0.2404, 0.6299, 0.7915], ["Si", "4a", 0.1233, 0.732, 0.2378], ["S", "4a", 0.0075, 0.7275, 0.1214], ["S", "4a", 0.1137, 0.8259, 0.7559], ["S", "4a", 0.1214, 0.502, 0.3589], ["S", "4a", 0.1204, 0.269, -0.0058], ["S", "4a", 0.1275, 0.9642, 0.3579], ["S", "4a", 0.236, 0.728, 0.1166]], "relaxed_in": "r²SCAN", "starting_structure": "a measured one from the Crystallography Open Database"}, "notes_on_the_results": {"notes": ["The calculation was stopped at our limit on time or memory, which doesn't show that ACBN0 fails here."]}, "run_times": {"this_calculation": ["Octopus, PBEsol ACBN0 self-consistent DFT+U ground state, unfinished (60 atoms, 2×2×2 k-mesh, 44×62×90 real-space grid): 74 min on 60 vCPUs (Intel Xeon)."]}}